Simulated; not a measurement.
{"formula": "Pd3S2", "space_group": "R32", "property": "shifts of the vibrations at Γ with pressure", "method": {"name": "harmonic modes at Γ, from force constants by perturbation theory in r²SCAN, in cells with 2% less and more volume, with the shape and atoms relaxed", "program": "The DFT code, with our own scripts for the modes and their slopes", "known_error": "In our only test on a metal, Sb, the slope was nearly twice the measured one, while in 14 insulators without moments, half of 62 measured slopes, all under 10 cm⁻¹ per GPa, were met within 0.4."}, "notes": ["A Grüneisen parameter is −d ln ν/d ln V, and a slope is that times the frequency over the bulk modulus, both at zero pressure and 0 K.", "In our tests, two codes' Grüneisen parameters differed by up to 0.15 for lines above 170 cm⁻¹, and mostly by up to 0.4 for those from 90 to 150, and none under 90 was compared. For a line near 90 cm⁻¹ that pressure softens fast, they were −5.9 and −4.4.", "In our tests on 20 non-magnetic metals in r²SCAN, 1.5 times the k-points along each axis changed the highest line's Grüneisen parameter by 3% or less in 18, and by 10 and 14% in the other two.", "The k-points can move a metal's low modes far: in our tests a denser mesh raised one by half in one metal, and made a large imaginary one real in another."], "caution": "Some of these results are doubtful; see the notes after them.", "structure": {"cell": {"a": 6.17, "c": 7.815}, "sites": [["Pd", "9d", 0.7422, 0, 0], ["S", "6c", 0, 0, 0.2409]], "relaxed_in": "r²SCAN", "starting_structure": "a calculated one from the Alexandria database"}, "values": {"highest_mode_slope_cm-1_per_GPa": 6.1, "highest_mode_gruneisen_parameter": 2.42, "least_gruneisen_parameter_of_modes_from_50_cm-1": 1.15, "modes": [{"frequency_cm-1": 115, "symmetry": "A2", "allowed_in": "infrared", "gruneisen_parameter": 1.7, "slope_cm-1_per_GPa": 1.7, "kinetic_energy_and_motion": "Pd 100%"}, {"frequency_cm-1": 136, "symmetry": "E", "allowed_in": "Raman and infrared", "gruneisen_parameter": 1.9, "slope_cm-1_per_GPa": 2.3, "kinetic_energy_and_motion": "Pd 98%"}, {"frequency_cm-1": 165, "symmetry": "A1", "allowed_in": "Raman", "gruneisen_parameter": 1.4, "slope_cm-1_per_GPa": 2.1, "kinetic_energy_and_motion": "Pd 73%, S 27%"}, {"frequency_cm-1": 176, "symmetry": "E", "allowed_in": "Raman and infrared", "gruneisen_parameter": 1.76, "slope_cm-1_per_GPa": 2.8, "kinetic_energy_and_motion": "Pd 80%, S 20%"}, {"frequency_cm-1": 214, "symmetry": "E", "allowed_in": "Raman and infrared", "gruneisen_parameter": 3.19, "slope_cm-1_per_GPa": 6.1, "kinetic_energy_and_motion": "S 75%, Pd 25%; stretches Pd–S"}, {"frequency_cm-1": 234, "symmetry": "A2", "allowed_in": "infrared", "gruneisen_parameter": 1.15, "slope_cm-1_per_GPa": 2.4, "kinetic_energy_and_motion": "S 83%, Pd 17%; stretches Pd–S"}, {"frequency_cm-1": 265, "symmetry": "A1", "allowed_in": "Raman", "gruneisen_parameter": 1.4, "slope_cm-1_per_GPa": 3.3, "kinetic_energy_and_motion": "S 73%, Pd 27%; stretches Pd–S"}, {"frequency_cm-1": 283, "symmetry": "E", "allowed_in": "Raman and infrared", "gruneisen_parameter": 2.42, "slope_cm-1_per_GPa": 6.1, "kinetic_energy_and_motion": "S 86%; stretches Pd–S"}], "bulk_modulus_GPa": 113, "percent_change_of_axes_for_1_percent_of_volume": {"a": 0.32, "c": 0.37}}, "ground_state": {"method": "r²SCAN", "program": "dft", "energy_above_hull_meV_per_atom": 114, "magnetic_order": "none"}, "notes_on_the_results": {"notes": ["If it's really a metal, free electrons largely hide the infrared lines.", "A separate calculation of its harmonic spectrum, by frozen waves, found no imaginary mode at its own wavevectors."]}, "run_times": {"this_property": ["r²SCAN relaxation in a fixed cell, 5 runs (5 atoms, 1,024 k-points): from 6 s (2 steps) to 12 s (4 steps) on 16 vCPUs (Intel Xeon), summing to 44 s.", "r²SCAN DFPT Γ-point phonons with their ground state, 3 runs (5 atoms, 1,024 k-points): 2.5 to 4.3 min each on 16 vCPUs (Intel Xeon), summing to 11 min.", "Together these used 3.0 vCPU-hours."]}}